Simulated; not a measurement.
{"title": "Diffusion of Pt through Ta₂C, by Ta vacancies", "series": ["Guests in Ta₂C, on the Ta site", "Pt in conducting carbides, on a metal's site"], "method": "Plane-wave PAW DFT in our DFT code, in a neutral periodic cell of the ideal crystal, of fixed size, at 0 K, with no zero-point energy or spin–orbit coupling. The learned potential PET-OMat-S 1.0 proposed starting structures, and gives none of the values. r²SCAN relaxed them with quicker settings: a 2×2×2 k-mesh, a smearing of 0.2 eV, coarser grids, larger cores for a host's late metals, and plane waves that fade out around 390 eV. r²SCAN's energies are single points at those structures, on a 6×6×6 mesh (interpolated from a coarser one) with that cutoff at 570 eV and a search for lower electronic and magnetic states, and are extrapolated from a smearing of 0.1 eV to none. PBEsol, RPBE and optB86b-vdW gave single points on the coarse mesh, with spin only where r²SCAN has moments and with those structures stretched to each one's own lattice, and take r²SCAN's correction for the mesh. Tantalum has 13 valence electrons.", "search": "The potential found 24 forms and tried 101 paths between them. r²SCAN then made 15 relaxations, screened the saddles that could matter by single points, and made 5 climbing-image elastic bands, from bent starts. No saddle's vibrations were calculated. The search allows one vacancy, within 5.5 Å of the guest, and at most one host atom on a wrong site, so it leaves out clusters of vacancies. This is diffusion through the perfect lattice, while in a real film grain boundaries are often much faster.", "definitions": "The migration barrier is the highest saddle of the lowest path found on which the guest can travel without end, over the defect's lowest form. The pair has to travel as a whole, so the vacancy must also get round the guest, or leave it and come back. A binding energy is positive where the two attract. The activation energies are the highest saddle over the lone guest on its site, with and without the cost of making the vacancy, and hold at low temperature while few guests are paired. But where a vacancy costs less than the binding energy, most guests on these sites are paired in equilibrium, so the one with equilibrium vacancies counts from the pair, and equals the migration barrier. Clusters aren't allowed for. A guest that prefers another sort of site has to pay that difference too. A removed host atom goes to a reservoir at either of two limits. Each is where the host meets that pure element (body-centred cubic Ta; diamond) or, if that comes first, where the other element's vacancies cost nothing. Each method has its own limits, which are named as in r²SCAN. These are outer bounds, which ignore antisites, the host's other compounds and any that the guest would form. A relaxation volume is by how much the defect would swell the crystal at a fixed shape (which the bulk modulus also assumes), and directions are on the conventional cell's three axes.", "known_errors": "Against measurements, the main method's activation energies with equilibrium vacancies, taken at a pure element's chemical potential or midway between the two and not at these records' narrower limits, were 51% off on average (2.25 eV, and at worst 101% too high, for Mo in MoSi₂) for 10 cases in TiC, ZrC, NbC, NiAl, MoSi₂, TiSi₂, CoSi₂ and TiN, and 9 were too high. That misses our mark for the values. The other functionals erred alike. The cell's size and the search's limits explain a part. The rest, which wasn't tested, is probably that real samples are off stoichiometry, and diffuse by clusters of defects or along boundaries. So diffusion in a real film may be many decades faster. The barrier wasn't checked apart from the other terms. In tests, a final mesh 1.6 times as dense moved 9 barriers by 0.01 eV on average (0.4% of their size, and 0.03 eV at most), and 21 vacancies' formation energies by 0.03 eV on average (1.4% of their size, and 0.13 eV at most). Cells of twice the size moved 14 barriers by 0.09 eV on average (3.0% of their size, and 0.39 eV at most), and 12 vacancies' formation energies by 0.07 eV on average (2.3% of their size, and 0.29 eV at most). VASP in our DFT code's place moved 7 barriers by 0.01 eV on average (0.3% of their size, and 0.02 eV at most), and 4 vacancies' formation energies by 0.01 eV on average (0.3% of their size, and 0.02 eV at most). The search can miss a lower path or form. Of 53 routes that a test searched again, twice as hard and with other potentials, 4 ended with a saddle or a resting form over 0.1 eV lower, and 2 with one that much higher, by up to 23% of the barrier. Binding energies are less sure in proportion. The denser mesh moved 7 of them by 0.03 eV on average (9% of their size, and 0.06 eV at most), and the larger cells moved 10 by 0.04 eV (10%, and 0.14 eV at most).", "doubts": ["Some of these results are doubtful; see the notes after them."], "host": {"name": "Ta₂C", "structure": "anti-CdI₂ type", "space_group": "P-3m1 (164)", "r²SCAN lattice constants, Å": [3.11, 3.11, 4.942], "r²SCAN bulk modulus, GPa": 270, "supercell": "108 sites, at least 11.85 Å from their images", "formation energy, eV per atom": {"r²SCAN": -0.73, "PBEsol": -0.67, "RPBE": -0.66, "optB86b-vdW": -0.66}, "r²SCAN mean Bader charges, e": {"Ta": 1.0, "C": -2.0}, "r²SCAN chemical potentials, in eV from the pure elements'": {"Ta-rich": {"Ta": 0.0, "C": -2.19}, "C-rich": {"Ta": -1.1, "C": 0.0}}}, "values": {"migration barrier, eV": {"r²SCAN": 3.07, "PBEsol": 2.92, "RPBE": 2.92, "optB86b-vdW": 2.85}, "vacancy's formation energy, eV": {"against pure Ta": {"PBEsol": 5.69, "RPBE": 5.16, "optB86b-vdW": 5.49}, "Ta-rich": {"PBEsol": 5.69, "RPBE": 5.16, "optB86b-vdW": 5.49}, "C-rich": {"r²SCAN": 4.37, "PBEsol": 4.69, "RPBE": 4.17, "optB86b-vdW": 4.5}}, "activation energy with equilibrium vacancies, eV": {"Ta-rich": {"r²SCAN": 7.53, "PBEsol": 7.47, "RPBE": 7.06, "optB86b-vdW": 7.27}, "C-rich": {"r²SCAN": 6.44, "PBEsol": 6.47, "RPBE": 6.07, "optB86b-vdW": 6.27}}, "binding energy of the lowest pair, eV": {"r²SCAN": 1.0, "PBEsol": 1.14, "RPBE": 1.01, "optB86b-vdW": 1.08}, "activation energy at a fixed concentration of vacancies, eV": {"r²SCAN": 2.07, "PBEsol": 1.79, "RPBE": 1.9, "optB86b-vdW": 1.77}, "r²SCAN binding energy of a pair 4.94 Å apart, partly with the quicker settings, eV": 0.15, "the path's highest hop that moves the guest": {"in which": "the guest moves 3.13 Å", "its top over the lowest pair, eV": {"r²SCAN": 2.07, "PBEsol": 2.02, "RPBE": 1.84, "optB86b-vdW": 1.9}}, "directions": "That barrier is for travel within the (0 0 1) plane or any equivalent. A vacancy that goes further than 5.5 Å from the guest wasn't tried, and might open more directions at that barrier.", "migration barrier in all three dimensions (an upper bound), eV": {"PBEsol": 5.65, "RPBE": 5.19, "optB86b-vdW": 5.55}}, "rates": {"about": "Each is log₁₀ of a rate in s⁻¹, as ν exp(−E/kT) with that functional's energy. ν is 3 THz, the frequency in a sine-shaped well of the limiting hop's r²SCAN height, length and mass. That leaves out the entropy and the number of equivalent hops, which can add two or more decades, and an error of 0.1 eV is 0.75 decades at 400 °C.", "one pair's passages over the highest saddle": {"100 °C": {"r²SCAN": -29.0, "PBEsol": -27.0, "RPBE": -26.9, "optB86b-vdW": -26.0}, "400 °C": {"r²SCAN": -10.5, "PBEsol": -9.4, "RPBE": -9.4, "optB86b-vdW": -8.9}, "800 °C": {"r²SCAN": -2.0, "PBEsol": -1.2, "RPBE": -1.2, "optB86b-vdW": -0.9}}}, "the lowest form, in r²SCAN": {"form": "The guest is on a site of Ta, 0.08 Å from its centre. Empty or shared sites: C (2.2 Å from the guest), Ta (3.1 Å from the guest). An atom of C (4.0 Å from the guest) lies off the sites, 2.12 Å from an atom of Ta.", "guest's nearest atoms' distances, Å": {"C": [2.24, 2.26]}, "guest's Bader charge, e": -1.1, "guest's Bader volume, Å³": 22.0, "guest's moment, μB": 0.0, "relaxation volume, Å³": -7.1, "atoms around the guest (x y z from it, Å)": "C 1.53 -0.97 1.31; C -1.58 -0.92 1.33; Ta 1.50 0.85 -2.36; Ta -1.57 0.86 -2.36; Ta 3.00 -0.01 0.10; Ta -0.03 -1.84 -2.37; Ta 1.50 2.62 0.08; Ta -1.54 2.66 0.06; Ta -3.08 -0.04 0.07; Ta 0.00 -1.77 2.53; Ta -1.51 0.89 2.56; Ta 1.51 -2.72 0.03; Ta -1.57 -2.70 0.07"}, "the highest saddle, in r²SCAN": {"on a hop in which": "an atom of Ta moves 3.03 Å", "guest's nearest atoms' distances, Å": {"C": [2.25, 2.38], "Ta": [2.65, 2.79, 2.85]}, "guest's Bader charge, e": -1.35, "guest's Bader volume, Å³": 21.4, "guest's moment, μB": 0.0, "relaxation volume, Å³": -5.4, "atoms around the guest (x y z from it, Å)": "C -1.44 -0.84 1.51; C 1.74 -0.72 1.45; Ta 1.34 1.75 1.47; Ta -1.37 0.97 -2.23; Ta 0.17 -1.74 -2.25; Ta -2.92 0.06 0.23; Ta 1.71 0.98 -2.18; Ta -1.38 -2.60 0.22; Ta 1.73 -2.54 0.20; Ta -1.35 2.76 0.20; Ta 0.21 -1.61 2.66; Ta -1.36 0.98 2.71; Ta 3.30 0.09 0.23"}, "path": {"about": "Energies here are r²SCAN's with the quicker settings, over form A, which is the lowest with the final ones. These hops can be repeated without end, and each round advances the guest by 2.69 Å along [1 2 0] on average.", "forms": {"A": {"energy, eV": 0.0, "form": "The guest is on a site of Ta, 0.08 Å from its centre. Empty or shared sites: C (2.2 Å from the guest), Ta (3.1 Å from the guest). An atom of C (4.0 Å from the guest) lies off the sites, 2.12 Å from an atom of Ta."}, "B": {"energy, eV": 0.9, "form": "The guest is on a site of Ta, 0.06 Å from its centre. Empty site: Ta (3.1 Å from the guest)."}, "C": {"energy, eV": 0.44, "form": "The guest is on a site of Ta, 0.11 Å from its centre. Empty or shared sites: C (2.3 Å from the guest), Ta (3.1 Å from the guest). An atom of C (4.2 Å from the guest) lies off the sites, 2.14 Å from an atom of Ta."}}, "hops": [{"from": "A", "to": "B", "in which": "an atom of C moves 2.33 Å", "top, eV": 3.0}, {"from": "B", "to": "A", "in which": "an atom of C moves 2.33 Å", "top, eV": 3.0}, {"from": "A", "to": "C", "in which": "an atom of Ta moves 3.03 Å", "top, eV": 3.08}, {"from": "C", "to": "C", "in which": "an atom of Ta moves 3.07 Å", "top, eV": 2.96}, {"from": "C", "to": "C", "in which": "the guest moves 3.13 Å", "top, eV": 2.02}, {"from": "C", "to": "A", "in which": "an atom of Ta moves 3.03 Å", "top, eV": 3.08}]}, "notes_on_the_results": {"doubts": ["The host's atoms are arranged otherwise in the lowest pair than round the lone vacancy. The other methods take r²SCAN's choice for each, which may itself make their binding energies differ."]}, "run_times": ["r²SCAN relaxation of the perfect supercell, in our DFT code (108 atoms): 64 s on 16 vCPUs (AMD EPYC).", "r²SCAN single points at the full cutoff, on the fine mesh with a search for lower electronic states, and on the coarse mesh, in our DFT code, 6 runs (107 to 108 atoms): 375 to 3,064 s each on 32 vCPUs (AMD EPYC, Intel Xeon).", "single points in PBEsol, RPBE, optB86b-vdW, in our DFT code, 4 runs (107 to 108 atoms): 182 to 4,244 s each on 8 vCPUs (AMD EPYC 9755, Intel Xeon).", "relaxations of a reference crystal or molecule in each functional, in our DFT code, 8 runs (1 to 8 atoms): 9 to 325 s each on 8 vCPUs (AMD EPYC, Intel Xeon).", "a search for forms and paths with the learned potential PET-OMat-S 1.0, which only proposes structures (107 atoms): 621 s on 8 vCPUs (Intel Xeon).", "a stretch of the search for the lowest path, which is many r²SCAN relaxations and elastic bands, in our DFT code, 2 runs (107 atoms): 942 to 3,051 s each on 16 vCPUs (AMD EPYC, Intel Xeon).", "r²SCAN single points at the full cutoff, on the fine mesh with a search for lower electronic states, and on the coarse mesh, in our DFT code, 3 runs (107 atoms): 814 to 2,879 s each on 16 vCPUs (AMD EPYC, Intel Xeon).", "a search for single sites' forms with the learned potential PET-OMat-S 1.0, which only proposes structures, 2 runs (107 to 108 atoms): 80 to 214 s each on 4 vCPUs (AMD EPYC, Intel Xeon).", "r²SCAN relaxations of one site, in our DFT code, 2 runs (107 to 108 atoms): 98 to 220 s each on 8 vCPUs (AMD EPYC)."]}